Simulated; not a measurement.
{"formula": "CdZnTe2", "space_group": "Cm", "property": "point defect", "of": {"defect": "interstitial H"}, "method": {"name": "DD-RSH-CAM supercell at one k-point, with the atoms held where r²SCAN+rVV10 left them after a search in PBEsol, and corrected for its size", "program": "VASP 6.6.1, with our DFT code for the band gap and the permittivities, and pydefect 0.10.1 for the correction", "known_error": "Hydrogen's levels were 0.13 eV from measured ones on average in eight semiconductors."}, "notes": ["Charges from +1 to −1 were calculated, in a supercell of 48 atoms whose images lie 11.8 Å apart. There, at one mean-value k-point, away from Γ, VASP relaxed eleven defect structures with PBEsol, and then, with r²SCAN+rVV10, the best at each charge that the defect held. A relaxation stops, often at its first step in the second functional, once it is predicted to gain under 4 meV more in the first or 8 meV in the second, and that gain is counted. One that runs out of steps may have up to 50 meV left. The size correction (after Kumagai and Oba) uses a static permittivity of 10.5 to 10.6 by axis.", "VASP then ran DD-RSH-CAM on four of the defect's structures and on the perfect cell, with the atoms held. Those are the states that were stable in r²SCAN or might become so, and the hybrid hasn't tested any other charge. The valence-band top is the perfect cell's highest level, moved by r²SCAN's step from its k-point to the true top, and the gap of 2.3 eV is DD-RSH-CAM's by our DFT code. These values leave out spin–orbit coupling, which narrows the ground state's gap by 0.25 eV. DD-RSH-CAM's share of exact exchange falls from 100% at short range to 13% at long range, which is the inverse of the crystal's electronic permittivity, and is half way between at 0.4 Å.", "Only its likeliest places were calculated, so a lower one may have been missed. Only the nearest neighbours are listed, so longer bonds may be left out.", "The remaining notes are on the crystal's structure and ground state.", "The gap in r²SCAN+rVV10 is typically 20 to 30% too narrow, by our tests.", "With spin–orbit coupling a gap in r²SCAN+rVV10 is usually too narrow, so it needn't be nearer the real one than the gap without."], "caution": "Some of these results are doubtful; see the notes after them.", "values": {"host_band_gap_eV": 2.26, "stable_charges": [1, -1], "transition_levels": [{"charges": "+1/-1", "above_valence_band_eV": 1.23, "below_conduction_band_eV": 1.03}]}, "structure": {"cell": {"a": 14.74, "b": 4.433, "c": 7.747, "beta": 99.74}, "sites": [["Cd", "2a", 0, 0, 0], ["Cd", "2a", 0.2449, 0, 0.7371], ["Zn", "2a", 0.4938, 0, 0.4858], ["Zn", "2a", 0.7488, 0, 0.2468], ["Te", "2a", 0.1938, 0, 0.0712], ["Te", "2a", 0.4383, 0, 0.7911], ["Te", "2a", 0.6753, 0, 0.5347], ["Te", "2a", 0.9306, 0, 0.3174]], "relaxed_in": "r²SCAN+rVV10", "starting_structure": "a calculated one from the Alexandria database"}, "ground_state": {"method": "r²SCAN+rVV10", "program": "our DFT code", "energy_above_hull_meV_per_atom": 8, "magnetic_order": "none"}, "notes_on_the_results": {"notes": ["As the Fermi level rises through the gap, the defect's charge goes from +1 to −1. (+1/−1) lies 1.23 eV above the valence-band top and 1.03 eV below the conduction-band bottom. It takes more than one electron at once (negative U), and there the charge 0 lies 0.49 eV higher.", "Counting from the valence-band top, the study from r²SCAN+rVV10's energies, in HSE06's gap of 1.8 eV, has (+1/−1) at 0.91 eV. That puts (+1/−1) 0.93 eV below HSE06's conduction-band bottom.", "At a charge of +1, it has 1 Te at 1.70 Å and 1 Zn at 2.03 Å. At a charge of −1, it has 1 Zn at 1.63 Å, and one Zn atom has moved 1.2 Å towards it.", "Another form of this crystal is 4 meV per atom lower, so this one may be unstable to a distortion that this supercell can't hold."]}, "run_times": {"this_property": ["Our DFT code, r²SCAN DFPT permittivity and Born charges with their ground state (8 atoms, 96 k-points, 432-point k-mesh for the density and further k-points of its own for the field's response): 2.3 min on 16 vCPUs (AMD EPYC).", "Our DFT code, RPA@r²SCAN dielectric matrix at one q-point with its ground state (8 atoms, 3 k-points, 1,041 empty bands, 150 eV screening cutoff): 33 s on 16 vCPUs (AMD EPYC).", "Our DFT code, DD-RSH-CAM single point (8 atoms, 72 k-points): 3.9 min on 16 vCPUs (AMD EPYC).", "Our DFT code, r²SCAN single point, 2 runs (8 atoms): 8 s (36 k-points) and 20 s (160 k-points) on 4 vCPUs (AMD EPYC).", "Our DFT code, r²SCAN single point with band energies, 3 runs (8 atoms): from 9 s (36 k-points, bands at 11 k-points) to 29 s (36 k-points, bands at 100 k-points) on 4 vCPUs (AMD EPYC), summing to 56 s.", "Our DFT code, HSE06 single point (8 atoms, 72 k-points): 2.2 min on 16 vCPUs (AMD EPYC).", "Our DFT code, r²SCAN DFPT Γ-point phonons, permittivity and Born charges with their ground state (8 atoms, 96 k-points, 432-point k-mesh for the density and further k-points of its own for the field's response): 3.7 min on 16 vCPUs (AMD EPYC).", "pydefect, finite-size charge corrections, 16 runs: 1 to 3 s each on 4 vCPUs, summing to 35 s.", "Its runs, timed or not, include those on the perfect crystal, and the semilocal search for the defect's structures."]}}